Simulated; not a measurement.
{"formula": "La3Cu3Sb4", "space_group": "I-43d", "property": "band gap", "method": {"name": "HSE06, without phonons or spin–orbit coupling, but for the values that name the coupling", "program": "dft", "known_error": "In our tests on 80 compounds of Cu or Ag, HSE06 missed the measured gap by 0.35 eV on average, and was usually too narrow."}, "notes": ["HSE06's band edges were sought on its k-mesh, at points where the ground state's bands lie at or near their edges, and where its own levels pointed to a narrower gap. So a place that symmetry doesn't fix is usually taken from those bands, and is only rough.", "The change that spin–orbit coupling makes to the gap is from HSE06 made self-consistent with it.", "Coordinates of k are in the reciprocal axes of the conventional cell."], "caution": "The crystal's structure or ground state is in some doubt; see the notes after the results.", "structure": {"cell": {"a": 9.888}, "sites": [["La", "12a", 0.375, 0, 0.25], ["Cu", "12b", 0.875, 0, 0.25], ["Sb", "16c", 0.0779, 0.0779, 0.0779]], "relaxed_in": "r²SCAN", "starting_structure": "a calculated one from the Materials Project"}, "values": {"band_gap_eV": 0.53, "gap_type": "indirect, but nearly direct", "valence_top_at": "near k = (0.16, 0.01, 0)", "conduction_bottom_at": "Γ", "least_direct_gap_eV": 0.56, "least_direct_gap_at": "Γ", "band_gap_with_spin_orbit_eV": 0.41, "gap_type_with_spin_orbit": "indirect", "least_direct_gap_with_spin_orbit_eV": 0.46}, "ground_state": {"method": "r²SCAN", "program": "dft", "energy_above_hull_meV_per_atom": 0, "band_gap_eV": 0.42, "band_gap_with_spin_orbit_eV": 0.32, "magnetic_order": "none"}, "notes_on_the_results": {"notes": ["At their nearest, the two edges' k-points lie 0.10 Å⁻¹ apart.", "The coupling changes the ground state's gap, and its direct gaps on average, by so little that the bands are taken not to be inverted by it.", "The remaining notes are on the crystal's structure and ground state.", "The ground state's band edges weren't searched for again with spin–orbit coupling, so its gap with that may be too wide."]}, "run_times": {"this_property": ["HSE06 single point with band energies, 3 runs (20 atoms, bands at 1 k-point): from 41 s (2×2×2 k-mesh) to 77 s (3×3×3 k-mesh) on 16 vCPUs, summing to 3.0 min.", "HSE06+SOC single point with band energies (20 atoms, 3×3×3 k-mesh, bands at 1 k-point): 17 min on 8 vCPUs (AMD EPYC).", "Together these used 3.0 vCPU-hours."]}}